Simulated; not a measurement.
{"formula": "Pu2Au3Al4Si2", "space_group": "Cmmm", "property": "relaxed structure and formation energy", "method": {"name": "r²SCAN", "program": "dft", "known_error": "On compounds of Pa to Cm in our tests, with or without rVV10, it missed over 50 measured formation enthalpies by 0.07 to 0.08 eV per atom and 147 volumes by 2.2% on average."}, "notes": ["A learned potential took the relaxation's first steps, and DFT finished it. No distortion of lower symmetry was looked for, except any that an order of spins or orbitals brings, so the crystal may be unstable against one.", "The values with spin–orbit coupling rest on a further run, with no atom moved and the spins started along c. All the others leave it out. With Pa to Cm we haven't tested the coupling's effect on the formation energy against measurement, and it can differ much between functionals and between programs.", "The hull is built from a list of measured and predicted phases of these elements, in the same method. Most of those were relaxed by a learned potential and then loosely by DFT, which in a few left the potential's cell as it was.", "In our tests the cohesive energies of 22 transition metals missed by 0.4 eV per atom on average, and a compound carries its elements' errors in proportion.", "In our tests the cohesive energies of Th to Cm missed by up to 1 eV per atom.", "The density takes Pu's mass number as 244.", "The states at the Fermi level are averaged over about 0.1 eV.", "A label such as Au1 counts that element's sites, in the structure's order.", "Our list of phases has no other structure of this formula, so none was compared.", "A partly filled 5f shell has several states in r²SCAN, and a calculation can end in one that is up to 0.1 eV per atom above the lowest, with another gap and another ranking of the magnetic orders. In our tests, r²SCAN's volumes for metals with moments on plutonium ran from 6% too small to 10% too large.", "The moments on plutonium are the spins alone, without the orbital moment, which opposes the spin and is usually as large or larger. The real moments on plutonium, and their order, may be quite different, and in many such metals they vanish. With five 5f electrons plutonium's real moment is about 1 μB at most, and with six it is zero, so a larger spin here doesn't mean a larger real moment.", "Plutonium has no stable isotope, so this crystal is radioactive.", "DFT can miss strong correlation in the 5f bands of plutonium, so the real states at the Fermi level may be quite different.", "r²SCAN can give a metal moments that are too large, or that the real one lacks, and can choose the wrong order."], "caution": "Some of these results are doubtful; see the notes after them.", "structure": {"cell": {"a": 4.19, "b": 24.023, "c": 4.232}, "sites": [["Pu", "4i", 0, 0.1806, 0], ["Au", "2a", 0, 0, 0], ["Au", "4j", 0, 0.3761, 0.5], ["Al", "4i", 0, 0.4366, 0], ["Al", "4j", 0, 0.0624, 0.5], ["Si", "4j", 0, 0.2747, 0.5]], "relaxed_in": "r²SCAN", "before_relaxation": {"source": "a guess, made by putting other elements into another crystal's structure, and relaxing or resizing it with learned potentials", "space_group": "Cmmm", "cell": {"a": 4.182, "b": 24.246, "c": 4.222}, "sites": [["Pu", "4i", 0, 0.18, 0], ["Au", "2a", 0, 0, 0], ["Au", "4j", 0, 0.3764, 0.5], ["Al", "4i", 0, 0.4372, 0], ["Al", "4j", 0, 0.0626, 0.5], ["Si", "4j", 0, 0.275, 0.5]]}}, "values": {"formation_energy_eV_per_atom": -0.629, "energy_above_hull_meV_per_atom": 0, "cohesive_energy_eV_per_atom": 4.31, "band_gap_eV": 0.0, "states_at_fermi_level_per_eV_per_atom": 0.71, "unenhanced_sommerfeld_coefficient_mJ_per_K2_per_mol_of_atoms": 1.66, "density_g_per_cm3": 9.69, "volume_Å3_per_atom": 19.37, "magnetic_order": "antiferromagnetic", "kind_of_order_is_decided_in_this_method": true, "net_moment_μB_per_formula_unit": 0.0, "formation_energy_with_spin_orbit_eV_per_atom": -0.658, "band_gap_with_spin_orbit_eV": 0.0, "states_at_fermi_level_with_spin_orbit_per_eV_per_atom": 0.69, "dimensions_of_bonding": 3, "is_polar": false, "nearest_neighbours_Å": {"Si–Si": 2.41, "Au–Si": 2.43, "Au–Al": 2.56, "Pu–Si": 3.1}, "neighbours": {"Pu": "6 Si (2 at 3.10 and 4 at 3.17 Å), 4 Au at 3.27 Å and 4 Al (2 at 3.51 and 2 at 3.54 Å)", "Au1": "8 Al at 2.59 Å [cube]", "Au2": "1 Si at 2.43 Å, 4 Al (2 at 2.56 and 2 at 2.57 Å) and 4 Pu at 3.27 Å", "Al1": "4 Au (2 at 2.57 and 2 at 2.59 Å), 5 Al (4 at 2.98 and 1 at 3.05 Å) and 2 Pu at 3.51 Å", "Al2": "4 Au (2 at 2.56 and 2 at 2.59 Å), 5 Al (4 at 2.98 and 1 at 3.00 Å) and 2 Pu at 3.54 Å", "Si": "2 Si at 2.41 Å, 1 Au at 2.43 Å and 6 Pu (2 at 3.10 and 4 at 3.17 Å)"}, "shortest_distances_of_other_pairs_Å": {"Pu–Pu": 3.94}, "lowest_mixture_of_other_formulas": [{"formula": "AuAl2", "space_group": "Fm-3m", "share_of_atoms": 0.351, "formation_energy_eV_per_atom": -0.483, "structure_is_from": "the Materials Project"}, {"formula": "PuSi2", "space_group": "P6/mmm", "share_of_atoms": 0.273, "formation_energy_eV_per_atom": -0.61, "structure_is_from": "the Materials Project"}, {"formula": "Pu2Au3Al5", "space_group": "Ibam", "share_of_atoms": 0.26, "formation_energy_eV_per_atom": -0.617, "structure_is_from": "Alexandria"}, {"formula": "PuAu2", "space_group": "P6/mmm", "share_of_atoms": 0.117, "formation_energy_eV_per_atom": -0.664, "structure_is_by_analogy": true}], "energy_above_that_mixture_meV_per_atom": -55}, "notes_on_the_results": {"notes": ["The formation energy is relative to distorted δ-Pu (not its usual form, antiferromagnetic in r²SCAN, unlike the real metal), fcc Au, fcc Al and diamond Si.", "The relaxed crystal is itself among the listed phases, one built by analogy with a form of Th₂Au₃Al₄Si₂.", "In its magnetic order, a distortion shifts atoms by up to 0.02 Å, which is averaged out in the structure that is given."]}, "run_times": {"relaxation_and_ground_state": ["The learned potential PET-OMat, first guess at the structure, which DFT may not use (11 atoms): 10 s on 4 vCPUs (AMD EPYC).", "r²SCAN single point, 3 runs (11 atoms, spin-polarised): from 55 s (60 k-points) to 5.3 min (200 k-points, light settings) on 4 vCPUs (Intel Xeon), summing to 8.5 min.", "r²SCAN single point, 14 runs (spin-polarised): from 13 s (11 atoms, 240 k-points, light settings) to 2.5 min (22 atoms, 120 k-points, light settings) on 16 vCPUs, summing to 15 min.", "r²SCAN relaxation, 3 runs (spin-polarised): from 2.3 min (11 atoms, 243 k-points, 7 steps) to 2.9 min (22 atoms, 96 k-points, 5 steps) on 16 vCPUs (Intel Xeon), summing to 7.8 min.", "r²SCAN single point with band energies (22 atoms, 210 k-points, bands at 181 k-points, spin-polarised): 2.7 min on 16 vCPUs (Intel Xeon).", "r²SCAN single point with density of states (22 atoms, 48 k-points, 384-point k-mesh for the density of states, spin-polarised): 30 s on 16 vCPUs (AMD EPYC).", "r²SCAN+SOC single point with density of states (22 atoms, 48 k-points, 384-point k-mesh for the density of states): 21 min on 16 vCPUs (Intel Xeon).", "Together these used 13 vCPU-hours."]}}